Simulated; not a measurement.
{"formula": "HgZnSe2", "space_group": "Pmn2_1", "property": "second-order optical susceptibility", "method": {"name": "r²SCAN perturbation theory to third order, for the electrons at low frequency with the ions held, on the structure from r²SCAN+rVV10", "program": "The DFT code, with our own scripts for the figures over directions", "known_error": "The error of these figures isn't known, since our tests against measurement counted no such run."}, "notes": ["The response has local fields but no excitons, and keeps r²SCAN's own gap, which is about 0.4 eV on its k-mesh, though a mesh can miss the band edges.", "The values leave out spin–orbit coupling."], "caution": "Some of these results are doubtful; see the notes after them.", "values": {"powder_d_pm_per_V": null, "largest_d_with_pump_and_harmonic_polarised_alike_pm_per_V": null}, "structure": {"cell": {"a": 4.133, "b": 8.349, "c": 5.893}, "sites": [["Hg", "2a", 0, 0.1431, 0], ["Zn", "2a", 0, 0.6184, 0.0017], ["Se", "2a", 0, 0.3952, 0.7301], ["Se", "2a", 0, 0.864, 0.7813]], "relaxed_in": "r²SCAN+rVV10", "starting_structure": "a calculated one from the Alexandria database"}, "ground_state": {"method": "r²SCAN+rVV10", "program": "dft", "energy_above_hull_meV_per_atom": 24, "magnetic_order": "none"}, "notes_on_the_results": {"notes": ["This run failed a check, so its figures are only in these notes, as calculated, and aren't given as values. In r²SCAN+rVV10 the least direct gap is only 0.34 eV, under our limit of 0.7 eV, below which a response of third order depends strongly on the gap, and may not be converged.", "d = χ⁽²⁾/2 in pm/V, with x, y and z along a, b and c: d₃₂ = −128, d₃₁ = +60.0, d₃₃ = −47.8, and symmetry gives the rest.", "Kurtz and Perry's root mean square over orientations, as for a powder, is 91.1 pm/V. With the pump and its harmonic polarised alike, d reaches 159 pm/V, at θ = 52° from z and φ = 90° from x.", "The electrons' refractive index at low frequency is 3.036 for light polarised along a, 3.048 along b and 2.962 along c. Miller's ratio, the powder's d over the cube of the mean susceptibility of 8.09, is 0.172 pm/V. The run bounds its own numerical error at 0.30 pm/V in an entry of d.", "The remaining notes are on the crystal's structure and ground state.", "Another structure of this formula, one from Alexandria in space group I-42d, lies 7 meV per atom below the crystal.", "In r²SCAN+rVV10, a gap as narrow as this crystal's is often half the real one, or less."]}, "run_times": {"this_property": ["r²SCAN DFPT Raman tensors and χ⁽²⁾ with their ground state (8 atoms, 72 k-points, 768-point k-mesh for the density and further k-points of its own for the field's response): 24 min on 16 vCPUs (Intel Xeon)."]}}